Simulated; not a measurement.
{"material": "amorphous Nb₄₀Ti₃₈La₂₂ oxide", "family": "optical oxide films and glasses", "design": {"base": "Ti", "second": "La", "second_percent": 22, "third": "Nb", "third_percent": 40, "fourth": null, "fourth_percent": 0}, "nominal_atomic_percent": {"La": 7.12, "Nb": 12.94, "O": 67.64, "Ti": 12.3}, "method": "One cell of this glass, which learned potentials quenched from the melt and DFT then relaxed. One cell's values scatter about the glass's. Springs kept the hot anions from pairing. So fast a quench leaves more disorder than a real glass has, and the composition may really crystallise or unmix. VASP then calculated the cells in r²SCAN+rVV10 at one k-point, without spin. A cell counts as relaxed if no force is over 0.15 eV/Å. A learned potential proposes how the ions follow a strain or a field, and directions in which it slides are pinned. That can leave one cell's modulus a fifth too high. The moduli are Voigt's averages, an upper bound. Neighbours are counted within 1.32 times the cation's usual distance to its three nearest anions, and their means are over the cations. The mean bond length averages each kind of bond's median. The formation energy is from the elements' crystals and molecules, whose runs had their own cutoff and k-meshes, with no correction. The electrons' responses are plain r²SCAN's. The spectrum is of independent electrons on a finer mesh, with the empty bands raised by HSE06's shift. Tauc's line is fitted where α is 30,000 to 200,000 per cm, and no gap is given where it ends well below the cells' lowest transitions. The index is at 633 nm, from ε∞ in a finite field, with that spectrum's dispersion.", "check_against_measurements": {"summary": "Against measurements on dense films and bulk glasses of oxides and oxynitrides, this method's mean error, and its root-mean-square error in a change, were: density 1% low and 5% (45 cases); Young's modulus 18% low and 21% (29 cases); index 1% high and 3% (34 cases); dielectric constant κ 3% low and 37% (76 cases); Tauc gap 13% low and 23% (31 cases, and 1 with no value). Over amorphous materials of all sorts, they were 1% high and 2% for 50 bond lengths, and 1% high and 13% for 53 coordination numbers. No formation energy or thermal conductivity was compared.", "properties": {"density": {"bar": "met", "least_change_taken_as_resolved": "12%"}, "Young's modulus": {"bar": "missed, with an error in a change of 21% (23% among films), against a bar of 11% and 64% for predicting no change", "least_change_taken_as_resolved": "26%"}, "refractive index": {"bar": "missed, with an error in a change of 4.1% among films, against a bar of 3.5% and 19% for predicting no change", "least_change_taken_as_resolved": "7%"}, "dielectric constant κ": {"bar": "missed, with an error in a change of 37% (45% among films), against a bar of 15% and 90% for predicting no change", "least_change_taken_as_resolved": "57%"}, "Tauc gap": {"bar": "missed, with an error in a change of 23%, against a bar of 9% and 39% for predicting no change", "least_change_taken_as_resolved": "26%"}, "mean bond length": {"bar": "missed, with an error in a change of 2.7% among films, against a bar of 2% and 22% for predicting no change", "least_change_taken_as_resolved": "4%"}, "mean coordination number": {"bar": "missed, with an error in a change of 13% (15% among films), against a bar of 10% and 69% for predicting no change", "least_change_taken_as_resolved": "17%"}}}, "atoms_in_the_cell": {"La": 7, "Nb": 13, "O": 67, "Ti": 12}, "density_g_per_cm3": 5.038, "youngs_modulus_gpa": 89.882, "mean_coordination": 6.219, "mean_bond_length_angstrom": 2.115, "formation_energy_ev_per_atom": -3.237, "bulk_modulus_gpa": 91.366, "shear_modulus_gpa": 33.637, "failures": [], "structure_from_the_learned_potential": {"cubic_cell_side_angstrom": 10.821, "positions_angstrom": {"La": [[8.112, 0.616, 0.744], [8.493, 0.956, 4.86], [7.328, 6.87, 0.325], [7.443, 6.012, 7.416], [0.545, 3.357, 6.563], [1.89, 3.491, 10.507], [5.706, 6.326, 4.012]], "Nb": [[5.206, 1.692, 9.918], [0.739, 6.394, 7.633], [1.776, 1.391, 2.719], [0.45, 0.446, 8.177], [2.501, 4.509, 3.314], [10.513, 9.813, 2.878], [4.877, 9.262, 6.092], [3.343, 6.949, 0.366], [2.662, 10.169, 0.333], [9.126, 8.057, 5.211], [10.377, 8.764, 10.3], [8.825, 3.893, 10.259], [9.738, 3.078, 2.776]], "O": [[5.659, 1.944, 1.075], [3.702, 10.124, 2.235], [8.515, 10.337, 2.876], [7.191, 4.381, 0.402], [8.591, 8.373, 7.24], [3.945, 8.7, 7.787], [1.068, 5.673, 3.054], [7.676, 9.285, 4.97], [3.639, 5.287, 4.454], [9.458, 4.893, 2.235], [4.288, 0.197, 5.914], [10.28, 10.045, 4.892], [1.19, 2.001, 8.778], [4.177, 8.78, 10.724], [3.393, 6.58, 9.354], [4.04, 0.206, 9.794], [8.058, 6.547, 5.178], [1.994, 0.473, 4.513], [5.566, 1.869, 8.022], [10.566, 1.092, 3.109], [6.669, 10.361, 9.655], [1.92, 8.405, 0.711], [7.222, 2.202, 9.835], [3.712, 1.763, 3.234], [2.649, 1.325, 0.859], [3.012, 8.709, 5.304], [10.17, 5.539, 6.799], [5.366, 7.222, 6.269], [3.115, 2.65, 6.808], [10.549, 4.685, 10.743], [6.212, 10.178, 1.584], [1.863, 5.806, 0.6], [3.666, 7.238, 2.492], [1.931, 3.054, 4.471], [6.214, 9.615, 7.373], [4.299, 3.245, 10.021], [5.027, 5.958, 0.671], [9.495, 2.503, 0.607], [1.258, 10.572, 1.843], [2.444, 6.454, 6.739], [3.517, 4.055, 1.764], [7.974, 0.62, 7.256], [5.153, 8.826, 4.14], [0.41, 7.691, 8.966], [1.545, 10.196, 7.121], [8.579, 8.558, 9.852], [0.967, 3.081, 2.062], [1.191, 10.182, 9.917], [6.091, 7.584, 9.141], [0.217, 7.931, 6.044], [9.958, 9.894, 0.974], [7.048, 3.57, 6.875], [10.437, 1.265, 6.739], [5.016, 2.796, 5.244], [6.042, 4.395, 2.799], [9.819, 3.168, 4.626], [10.072, 7.281, 0.72], [8.441, 5.646, 9.422], [9.165, 3.121, 8.54], [9.683, 10.502, 9.03], [8.143, 2.199, 2.776], [6.152, 0.478, 3.828], [1.272, 4.813, 8.432], [1.338, 8.842, 3.554], [9.729, 8.068, 3.402], [4.94, 5.057, 7.542], [7.0, 7.7, 2.527]], "Ti": [[6.875, 9.393, 3.146], [5.256, 9.164, 9.162], [3.422, 1.702, 5.219], [5.103, 0.699, 2.451], [7.567, 2.238, 7.975], [5.432, 4.117, 1.248], [3.24, 8.711, 3.368], [4.013, 6.684, 7.574], [1.244, 9.391, 5.477], [7.982, 9.754, 8.251], [4.919, 3.305, 6.919], [0.047, 5.807, 1.413]]}}, "structure_relaxed_by_dft": {"cubic_cell_side_angstrom": 10.804, "positions_angstrom": {"La": [[8.116, 0.607, 0.735], [8.49, 0.947, 4.85], [7.345, 6.857, 0.332], [7.428, 5.98, 7.399], [0.516, 3.365, 6.557], [1.902, 3.507, 10.474], [5.725, 6.319, 4.012]], "Nb": [[5.22, 1.654, 9.886], [0.715, 6.411, 7.599], [1.775, 1.41, 2.698], [0.447, 0.46, 8.168], [2.501, 4.531, 3.299], [10.511, 9.793, 2.886], [4.881, 9.24, 6.073], [3.353, 6.932, 0.381], [2.649, 10.149, 0.336], [9.127, 8.044, 5.212], [10.371, 8.782, 10.284], [8.809, 3.875, 10.235], [9.71, 3.09, 2.754]], "O": [[5.653, 1.945, 1.062], [3.712, 10.103, 2.231], [8.502, 10.305, 2.859], [7.197, 4.362, 0.417], [8.589, 8.357, 7.232], [3.947, 8.686, 7.784], [1.043, 5.672, 3.074], [7.657, 9.272, 4.973], [3.638, 5.286, 4.453], [9.416, 4.902, 2.219], [4.279, 0.186, 5.902], [10.258, 10.015, 4.898], [1.173, 2.016, 8.771], [4.153, 8.754, 10.734], [3.387, 6.559, 9.343], [4.005, 0.19, 9.791], [8.038, 6.544, 5.168], [1.981, 0.447, 4.517], [5.571, 1.83, 7.991], [10.557, 1.074, 3.101], [6.603, 10.425, 9.647], [1.88, 8.382, 0.695], [7.237, 2.24, 9.806], [3.691, 1.731, 3.229], [2.631, 1.341, 0.854], [3.019, 8.69, 5.295], [10.126, 5.546, 6.767], [5.359, 7.208, 6.262], [3.104, 2.64, 6.808], [10.53, 4.703, 10.732], [6.2, 10.163, 1.586], [1.878, 5.786, 0.645], [3.641, 7.217, 2.485], [1.938, 3.051, 4.44], [6.208, 9.598, 7.378], [4.308, 3.209, 9.958], [5.029, 5.935, 0.68], [9.514, 2.495, 0.599], [1.281, 10.54, 1.856], [2.433, 6.446, 6.714], [3.524, 4.019, 1.76], [7.98, 0.604, 7.243], [5.149, 8.812, 4.123], [0.374, 7.685, 8.951], [1.561, 10.176, 7.135], [8.527, 8.606, 9.869], [0.96, 3.089, 2.062], [1.187, 10.188, 9.899], [6.102, 7.601, 9.156], [0.229, 7.928, 6.039], [9.976, 9.897, 0.984], [7.041, 3.557, 6.847], [10.435, 1.252, 6.701], [4.997, 2.767, 5.232], [6.035, 4.364, 2.82], [9.794, 3.168, 4.604], [10.041, 7.291, 0.705], [8.44, 5.629, 9.407], [9.178, 3.116, 8.498], [9.669, 10.494, 9.025], [8.127, 2.182, 2.745], [6.155, 0.484, 3.834], [1.252, 4.828, 8.405], [1.326, 8.808, 3.554], [9.707, 8.05, 3.389], [4.93, 5.034, 7.525], [6.985, 7.686, 2.518]], "Ti": [[6.868, 9.377, 3.146], [5.224, 9.163, 9.159], [3.407, 1.696, 5.214], [5.111, 0.708, 2.449], [7.577, 2.23, 7.947], [5.437, 4.091, 1.262], [3.227, 8.701, 3.361], [3.991, 6.658, 7.566], [1.264, 9.411, 5.484], [7.958, 9.718, 8.253], [4.9, 3.277, 6.92], [0.037, 5.82, 1.414]]}}, "run_times": ["melt and quench on the learned potential PET-MAD-S 1.6 (with VASP's single points, to correct its pressure), 6 runs (99 to 102 atoms): 5,190 to 16,256 s each on 4 vCPUs (AMD EPYC, Intel Xeon).", "r²SCAN+rVV10 relaxation in VASP, 6 runs (99 to 102 atoms): 669 to 2,518 s each on 16 vCPUs (AMD EPYC, Intel Xeon).", "r²SCAN response to a field in VASP, 4 runs (99 to 102 atoms): 2,612 to 5,583 s each on 16 vCPUs (AMD EPYC, Intel Xeon).", "r²SCAN+rVV10 force constants in VASP, 4 runs (99 to 102 atoms): 888 to 1,447 s each on 16 vCPUs (AMD EPYC, Intel Xeon).", "r²SCAN+rVV10 elastic constants in VASP, 6 runs (99 to 102 atoms): 1,276 to 2,136 s each on 16 vCPUs (AMD EPYC, Intel Xeon).", "HSE06 levels in VASP, 4 runs (99 to 102 atoms): 351 to 512 s each on 16 vCPUs (AMD EPYC, Intel Xeon).", "r²SCAN optical spectrum in VASP, 4 runs (99 to 102 atoms): 1,102 to 1,541 s each on 16 vCPUs (AMD EPYC, Intel Xeon).", "r²SCAN response to a field in VASP (again, by damped steps, as the Born charges had missed their sum rule), 2 runs (99 to 102 atoms): 5,124 to 5,906 s each on 16 vCPUs (AMD EPYC)."]}